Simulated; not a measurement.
{"conductor": "Al3Sc (L12)", "space_group": "Pm-3m (221)", "shape": "a free-standing (110) film with both faces ending in Al", "atoms_in_the_bare_cut's_repeat": "Al14Sc4", "cover_on_the_upper_face": "O", "nominal_thickness_nm_at_r²SCAN's_lattice": 1.3, "series": ["The (110) films of Al3Sc (L12) with both faces ending in Al, with O on the upper face", "Covers on the 1.30 nm (110) film of Al3Sc (L12) with both faces ending in Al"], "about": "The ballistic conductance counts the channels that are open along the current, with the atoms at rest. It's the most that this perfect periodic structure could pass, with ideal contacts, and isn't a resistivity: a real line conducts far less once it's longer than a mean free path, and roughness can scatter its surface's states most.", "method": "Plane-wave PAW DFT in VASP, in r²SCAN, PBEsol and RPBE, at 450 eV, with the datasets O, Al and Sc_sv, about 13 Å of vacuum and no dipole correction. The structure is r²SCAN's, and in PBEsol and RPBE it's scaled evenly to that method's own bulk volume, without being relaxed again. The self-consistent run, which gives the work function, has a Gaussian smearing of 0.06 eV, and k-points that span 60 Å or more. In its fixed potential we took the bands and their slopes at 712 k-points in r²SCAN, on a mesh that is 3 times as fine near the Fermi level. Our own script then continued each level linearly across its cell of that mesh, found the chemical potential at 300 K, and averaged the number of open channels over the electrons' energies. The bulk's values are calculated likewise, along the same direction. The nominal thickness is that of a layer that holds the conductor's atoms at the bulk's mean volume for an atom. The adsorption energy is over the bare film and half of a molecule of O2, at 0 K and with no zero-point energy, so a negative one binds. 1 fΩ m² is 10⁻¹⁵ Ω m², and one quantum is 77.5 µS.", "structure_found_by": "It's a flat cut through the crystal. It keeps r²SCAN's bulk lattice along its plane, in the shortest repeat. PBEsol relaxed all its atoms, both as cut and from a shaken start with no symmetry. The shaken one ended no lower, to within 7 meV, so r²SCAN then relaxed the other. Longer repeats and other packings weren't searched, so it needn't be the lowest form, and a real film might reconstruct or break up. One O atom in each repeat was then set on the upper face at 6 places in turn, and the whole film was shaken and relaxed in PBEsol. Those ended up to 0.06 eV apart, and r²SCAN relaxed the lowest, in any symmetry that it nearly had and that cost it no energy. It did the same for the next that was over 0.02 eV higher, and this is the lower of the two. Other coverages, other orders and starts beneath the face weren't tried. The cover has one atom in each repeat of the bare film, or 4.2 per nm². It's perfectly ordered, so it changes the bands but scatters nothing. Its atoms lie 4.1 Å apart, in rows that are 5.8 Å apart and run at 0° to [001] and 90° to [1-10]. r²SCAN's relaxation has 0.1 eV of smearing, and k-points that span 40 Å or more. With those it also tried a start with parallel moments and one with mixed signs. No moment of 0.1 μB stayed that lowers the cell by 3 meV, so the final runs start with no spin.", "tests": "Our sums gave free electrons' exact conductance within 1% in one, two and three dimensions, but they can miscount at a node or a small gap, usually upwards, unless the mesh there is very fine. Several metals' bulk conductances are within about 1% of those that a second code, our DFT code, gave by another method, and CoSi's and CuAl2's within 3%. A finer mesh moved most tested bulks' by at most about 1%. In seven films, of Cu, Ru, Mo, NiAl, MoP, CoSi and NbAs, a cutoff of 600 eV, 5 Å more vacuum, denser k-points or a finer mesh for the bands moved r²SCAN's conductance by at most 1.1%, its excess energy by 0.4% and its work function by 0.03 eV (0.7%). ", "lab_check": "The conductance hasn't been checked against measurements. The work functions missed our check, on 24 clean faces of ten elements, in films of 1.5 nm or more, against Derry, Kern and Worth's recommended values (as arXiv:1902.07811 quotes them). On average r²SCAN's were 0.28 eV (5.9%) off, PBEsol's 0.20 eV (4.2%) and RPBE's 0.41 eV (8.7%), mostly too low, where our mark was 5%. Their changes between faces were 38 to 43% off, against a mark of 35%, though about 89% had the right sign.", "results": {"r²SCAN": {"ballistic_conductance_along": {"[001]": {"in_quanta_of_2e2_over_h_per_nm_of_width": 7.71, "per_area_of_the_cross_section_per_fOhm_m2": 0.459, "the_bulk's_per_fOhm_m2": 0.581, "over_the_bulk's": 0.791, "over_the_bare_film's": 0.745, "quanta_with_the_chemical_potential_shifted_by_eV": {"-0.2": 8.39, "-0.1": 8.47, "+0.1": 6.76, "+0.2": 6.5}, "conductivity_over_the_bulk's_if_all_states_had_one_lifetime": 0.456}, "[1-10]": {"in_quanta_of_2e2_over_h_per_nm_of_width": 5.86, "per_area_of_the_cross_section_per_fOhm_m2": 0.349, "the_bulk's_per_fOhm_m2": 0.571, "over_the_bulk's": 0.611, "over_the_bare_film's": 0.818, "quanta_with_the_chemical_potential_shifted_by_eV": {"-0.2": 5.26, "-0.1": 5.94, "+0.1": 5.36, "+0.2": 4.82}, "conductivity_over_the_bulk's_if_all_states_had_one_lifetime": 0.291}}, "density_of_states_at_the_chemical_potential_per_eV_and_atom_of_the_conductor": 0.417, "the_bulk's_density_of_states": 0.291, "mean_of_the_two_faces'_work_functions_eV": 4.02, "adsorption_energy_eV_per_atom": -4.4}, "PBEsol": {"lengths_scaled_by": 0.9967, "ballistic_conductance_along": {"[001]": {"in_quanta_of_2e2_over_h_per_nm_of_width": 7.82, "per_area_of_the_cross_section_per_fOhm_m2": 0.467, "the_bulk's_per_fOhm_m2": 0.584, "over_the_bulk's": 0.8, "over_the_bare_film's": 0.747, "quanta_with_the_chemical_potential_shifted_by_eV": {"-0.2": 8.5, "-0.1": 8.55, "+0.1": 6.76, "+0.2": 6.81}, "conductivity_over_the_bulk's_if_all_states_had_one_lifetime": 0.445}, "[1-10]": {"in_quanta_of_2e2_over_h_per_nm_of_width": 6.09, "per_area_of_the_cross_section_per_fOhm_m2": 0.364, "the_bulk's_per_fOhm_m2": 0.576, "over_the_bulk's": 0.632, "over_the_bare_film's": 0.837, "quanta_with_the_chemical_potential_shifted_by_eV": {"-0.2": 5.1, "-0.1": 6.13, "+0.1": 5.18, "+0.2": 4.89}, "conductivity_over_the_bulk's_if_all_states_had_one_lifetime": 0.291}}, "density_of_states_at_the_chemical_potential_per_eV_and_atom_of_the_conductor": 0.466, "the_bulk's_density_of_states": 0.31, "mean_of_the_two_faces'_work_functions_eV": 4.05, "adsorption_energy_eV_per_atom": -4.15}, "RPBE": {"lengths_scaled_by": 1.0122, "ballistic_conductance_along": {"[001]": {"in_quanta_of_2e2_over_h_per_nm_of_width": 7.7, "per_area_of_the_cross_section_per_fOhm_m2": 0.453, "the_bulk's_per_fOhm_m2": 0.574, "over_the_bulk's": 0.79, "over_the_bare_film's": 0.747, "quanta_with_the_chemical_potential_shifted_by_eV": {"-0.2": 8.27, "-0.1": 8.24, "+0.1": 6.75, "+0.2": 6.59}, "conductivity_over_the_bulk's_if_all_states_had_one_lifetime": 0.441}, "[1-10]": {"in_quanta_of_2e2_over_h_per_nm_of_width": 5.95, "per_area_of_the_cross_section_per_fOhm_m2": 0.35, "the_bulk's_per_fOhm_m2": 0.562, "over_the_bulk's": 0.624, "over_the_bare_film's": 0.82, "quanta_with_the_chemical_potential_shifted_by_eV": {"-0.2": 5.01, "-0.1": 5.94, "+0.1": 5.18, "+0.2": 4.87}, "conductivity_over_the_bulk's_if_all_states_had_one_lifetime": 0.292}}, "density_of_states_at_the_chemical_potential_per_eV_and_atom_of_the_conductor": 0.472, "the_bulk's_density_of_states": 0.328, "mean_of_the_two_faces'_work_functions_eV": 3.94, "adsorption_energy_eV_per_atom": -3.84}}, "agreement_on_the_conductance_per_area": {"[001]": {"range_across_methods_as_percent_of_their_mean": 3, "it_is": "below the bulk's in every method"}, "[1-10]": {"range_across_methods_as_percent_of_their_mean": 4, "it_is": "below the bulk's in every method"}}, "inside_the_film": {"about": "In r²SCAN. The shares of the conductance along [001] weigh each state by its projections on the atoms' spheres, which favour d orbitals.", "layers": 9, "spacings_of_the_top_layers_in_the_bulk_and_here_A": [[1.445, 1.331], [1.445, 1.492], [1.445, 1.479]], "the_cover": {"atoms_per_nm2": 4.2, "height_over_the_conductor's_highest_atom_A": 0.48, "bonds_within_1.25_times_its_shortest_A": {"Al": [1.75, 1.75]}, "percent_of_the_conductance": 2.9}, "percent_of_the_conductance_by_layer_from_the_top": [["Al2", 5.2], ["AlSc", 16.1], ["Al2", 4.6], ["AlSc", 17.5], ["Al2", 4.9], ["AlSc", 17.2], ["Al2", 4.5], ["AlSc", 20.1], ["Al2", 7.1]]}, "structure_in_r²SCAN": {"repeat_A": [[4.0866, 0.0, 0.0], [0.0, 5.7793, 0.0]], "currents'_directions": {"[001]": [1.0, 0.0, 0.0], "[1-10]": [0.0, 1.0, 0.0]}, "atoms_A": [["Al", 1.963, 1.39, 7.584], ["Al", 1.963, -1.377, 7.584], ["Al", 4.006, 0.007, 8.764], ["Sc", 4.004, 2.896, 8.974], ["Al", 1.961, -1.417, 10.387], ["Al", 1.961, 1.43, 10.387], ["Al", 4.001, 2.896, 11.824], ["Sc", 4.002, 0.007, 11.87], ["Al", 1.956, 1.449, 13.304], ["Al", 1.956, -1.436, 13.304], ["Al", 4.001, 0.007, 14.781], ["Sc", 3.993, 2.896, 14.717], ["Al", 1.957, -1.449, 16.228], ["Al", 1.957, 1.463, 16.228], ["Al", 3.985, 2.896, 17.742], ["Sc", 4.056, 0.007, 17.698], ["Al", 1.909, 1.641, 19.051], ["Al", 1.909, -1.628, 19.051], ["O", 1.487, 0.007, 19.528]]}, "run_times": ["r²SCAN relaxation of a bulk crystal, in VASP, 3 runs (1 to 4 atoms): 12 to 28 s each on 16 vCPUs (AMD EPYC).", "r²SCAN bands of a bulk crystal, in VASP (4 atoms): 249 s on 32 vCPUs (Intel Xeon).", "PBEsol relaxation of a bulk crystal, in VASP, 4 runs (1 to 4 atoms): 6 to 19 s each on 16 vCPUs (AMD EPYC).", "PBEsol bands of a bulk crystal, in VASP (4 atoms): 132 s on 32 vCPUs (AMD EPYC).", "RPBE relaxation of a bulk crystal, in VASP, 4 runs (1 to 4 atoms): 6 to 17 s each on 16 vCPUs (AMD EPYC).", "RPBE bands of a bulk crystal, in VASP (4 atoms): 50 s on 32 vCPUs (AMD EPYC).", "PBEsol relaxation of a film, in VASP, 10 runs (18 to 19 atoms): 112 to 2,345 s each on 16 vCPUs (AMD EPYC, Intel Xeon).", "r²SCAN relaxation of a film, in VASP, 3 runs (18 to 19 atoms): 1,059 to 1,753 s each on 16 vCPUs (AMD EPYC).", "r²SCAN single point of a film, in VASP, 7 runs (18 to 19 atoms): 573 to 1,329 s each on 16 vCPUs (AMD EPYC, Intel Xeon).", "r²SCAN bands of a film, in VASP, 2 runs (18 to 19 atoms): 7,973 to 17,574 s each on 16 vCPUs (AMD EPYC, Intel Xeon).", "r²SCAN single point of a bulk crystal, in VASP, 2 runs (1 to 4 atoms): 20 to 176 s each on 16 vCPUs (AMD EPYC, Intel Xeon).", "PBEsol bands of a film, in VASP, 2 runs (18 to 19 atoms): 4,930 to 6,466 s each on 16 vCPUs (AMD EPYC).", "PBEsol single point of a bulk crystal, in VASP, 2 runs (1 to 4 atoms): 5 to 38 s each on 16 vCPUs (AMD EPYC, Intel Xeon).", "RPBE bands of a film, in VASP (18 atoms): 5,943 s on 16 vCPUs (AMD EPYC).", "RPBE single point of a bulk crystal, in VASP, 2 runs (1 to 4 atoms): 37 to 131 s each on 16 vCPUs (AMD EPYC).", "r²SCAN relaxation of a molecule, in VASP, 2 runs (2 atoms): 24 to 63 s each on 16 vCPUs (AMD EPYC).", "r²SCAN single point of a molecule, in VASP (2 atoms): 34 s on 16 vCPUs (AMD EPYC).", "PBEsol single point of a film, in VASP (18 atoms): 359 s on 16 vCPUs (AMD EPYC).", "PBEsol relaxation of a molecule, in VASP, 2 runs (2 atoms): 14 to 30 s each on 16 vCPUs (AMD EPYC).", "PBEsol single point of a molecule, in VASP (2 atoms): 14 s on 16 vCPUs (AMD EPYC).", "RPBE bands of a film, in VASP (19 atoms): 2,732 s on 32 vCPUs (AMD EPYC).", "RPBE single point of a film, in VASP (18 atoms): 352 s on 16 vCPUs (AMD EPYC).", "RPBE relaxation of a molecule, in VASP, 2 runs (2 atoms): 17 to 28 s each on 16 vCPUs (AMD EPYC).", "RPBE single point of a molecule, in VASP (2 atoms): 13 s on 16 vCPUs (AMD EPYC)."]}